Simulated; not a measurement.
{"formula": "V3Te", "space_group": "Pm-3n", "property": "optical response and colour of a metal", "method": {"name": "r²SCAN", "program": "dft", "known_error": "In our tests on 21 metals, its reflectance near 633 nm missed the measured one by 4 percentage points in the median, but by 19 to 28 in copper, TiN and AuAl₂, and in an earlier test by 38 in VN."}, "notes": ["The spectrum is that of independent particles, without local fields or spin–orbit coupling. The free electrons' damping isn't calculated, but taken as 0.1 eV. The transitions between bands are smeared by 0.1 eV, and their lifetimes, which would smooth peaks and dips, are left out.", "A reflectance is a flat surface's at normal incidence, and the colour is that of its mirror reflection in daylight. They and ε are means over polarisations. The film is free-standing and has that mean ε, and the sunlight is AM1.5G. The sphere is far smaller than the wavelength, and a value for a range is a mean over photon energy.", "The lowest plasmon is taken as the first energy at which ε₁ rises through zero with an ε₂ under 2, or under 5 if that zero is sharp. The strongest peak of energy loss can lie far higher. Over 8 eV ε₁ often grazes zero, so the plasmon can be many eV wide, and another zero could have counted. Its energy hasn't been tested against measurement."], "structure": {"cell": {"a": 4.882}, "sites": [["V", "6c", 0.25, 0, 0.5], ["Te", "2a", 0, 0, 0]], "relaxed_in": "r²SCAN", "starting_structure": "a calculated one from the Alexandria database"}, "values": {"unscreened_plasma_energy_of_free_electrons_eV": 3.78, "lowest_plasmon_eV": 20.97, "interband_onset_eV": null, "reflectance_percent": {"450 nm": 66, "550 nm": 64, "633 nm": 66, "650 nm": 65}, "permittivity_at_633_nm": {"ε1": -2.4, "ε2": 41}, "interband_ε2": {"0.5 eV": 36, "0.75 eV": 25, "1 eV": 30, "1.25 eV": 51, "1.5 eV": 45, "2 eV": 39, "3 eV": 18, "5 eV": 7.1}, "plasmonic_quality_−ε1/ε2_at_633_nm": 0.06, "colour_CIELAB": {"L*": 84, "a*": 1, "b*": 0, "C*": 1}, "sunlight_absorbed_by_an_opaque_piece_percent": 37, "daylight_through_a_10_nm_film_percent": 12, "absorption_of_a_small_sphere_in_water_um2_per_um3": {"400 to 700 nm": 9.4, "700 to 1350 nm": 2.6}, "mean_interband_ε2_from_800_to_2500_nm": 37}, "ground_state": {"method": "r²SCAN", "program": "dft", "energy_above_hull_meV_per_atom": 130, "magnetic_order": "none"}, "notes_on_the_results": {"notes": ["The mean ε₁ first rises through zero at 0.65 eV, but with an ε₂ of 32 that is too damped to count as a plasmon. The lowest zero that is sharp, or has little loss, is the plasmon at 20.97 eV.", "Up to 8 eV, the mean ε₂ of the transitions between bands has local peaks of 52 at 1.4 eV and 7.8 at 5.9 eV. It is already over 1 at 0.3 eV, the lowest energy that is looked at, so no onset is given. A clear window, in which it stays under 1 just above the plasmon, is looked for only where the plasmon lies under 5 eV.", "The absorption of a small sphere of it in water has no strong, clear peak between 0.5 and 5 eV, but rises to 73 μm² per μm³ by 5 eV. The sphere's plasmon needs ε₁ near −3.5 and a small ε₂."]}, "run_times": {"this_property": ["r²SCAN single point with independent-particle optics (8 atoms, 500 k-points, 67 empty bands): 1.9 min on 4 vCPUs (AMD EPYC)."]}}